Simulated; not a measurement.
{"formula": "Ti4In2BN", "space_group": "P-3m1", "property": "optical response and colour of a metal", "method": {"name": "r²SCAN", "program": "dft", "known_error": "In our tests on 21 metals, its reflectance near 633 nm missed the measured one by 4 percentage points in the median, but by 19 to 28 in copper, TiN and AuAl₂, and in an earlier test by 38 in VN."}, "notes": ["The spectrum is that of independent particles, without local fields or spin–orbit coupling. The free electrons' damping isn't calculated, but taken as 0.1 eV. The transitions between bands are smeared by 0.1 eV, and their lifetimes, which would smooth peaks and dips, are left out.", "A reflectance is a flat surface's at normal incidence, and the colour is that of its mirror reflection in daylight. They and ε are means over polarisations. The film is free-standing and has that mean ε, and the sunlight is AM1.5G. The sphere is far smaller than the wavelength, and a value for a range is a mean over photon energy.", "The lowest plasmon is taken as the first energy at which ε₁ rises through zero with an ε₂ under 2, or under 5 if that zero is sharp. The strongest peak of energy loss can lie far higher. Over 8 eV ε₁ often grazes zero, so the plasmon can be many eV wide, and another zero could have counted. Its energy hasn't been tested against measurement."], "structure": {"cell": {"a": 3.156, "c": 14.138}, "sites": [["Ti", "2d", "1/3", "2/3", 0.0838], ["Ti", "2d", "1/3", "2/3", 0.4248], ["In", "2d", "1/3", "2/3", 0.7445], ["B", "1a", 0, 0, 0], ["N", "1b", 0, 0, 0.5]], "relaxed_in": "r²SCAN", "starting_structure": "a calculated one from the Open Quantum Materials Database"}, "values": {"unscreened_plasma_energy_of_free_electrons_eV": 3.18, "least_unscreened_plasma_energy_over_polarisations_eV": 2.12, "polarisation_of_plasmon_and_onset": "across c", "lowest_plasmon_eV": 13.92, "interband_onset_eV": null, "reflectance_percent": {"450 nm": 49, "550 nm": 52, "633 nm": 51, "650 nm": 53}, "permittivity_at_633_nm": {"ε1": 2.6, "ε2": 19}, "interband_ε2": {"0.5 eV": 34, "0.75 eV": 33, "1 eV": 32, "1.25 eV": 31, "1.5 eV": 26, "2 eV": 19, "3 eV": 15, "5 eV": 9.9}, "colour_CIELAB": {"L*": 77, "a*": 0, "b*": 2, "C*": 2}, "sunlight_absorbed_by_an_opaque_piece_percent": 46, "daylight_through_a_10_nm_film_percent": 24, "width_of_hyperbolic_range_eV": 0.0, "absorption_of_a_small_sphere_in_water_um2_per_um3": {"400 to 700 nm": 14, "700 to 1350 nm": 4.4}, "mean_interband_ε2_from_800_to_2500_nm": 31}, "ground_state": {"method": "r²SCAN", "program": "dft", "energy_above_hull_meV_per_atom": 67, "magnetic_order": "none"}, "notes_on_the_results": {"notes": ["The free electrons' plasma energy is 3.18 eV (3.6 across c and 2.1 along c). The plasmon is given for light polarised across c, where the crystal conducts best. That polarisation's ε₁ first rises through zero at 0.63 eV, but with an ε₂ of 40 that is too damped to count as a plasmon. The lowest zero that is sharp, or has little loss, is the plasmon at 13.92 eV.", "Up to 8 eV, the mean ε₂ of the transitions between bands has local peaks of 14 at 4.2 eV and 8.5 at 6.4 eV. For light polarised across c, the ε₂ of the transitions between bands is already over 1 at 0.3 eV, the lowest energy that is looked at, so no onset is given. A clear window, in which it stays under 1 just above the plasmon, is looked for only where the plasmon lies under 5 eV.", "At 633 nm, by axis, ε is −0.41 + 17i across c and 8.7 + 22i along c.", "The absorption of a small sphere of it in water has no strong, clear peak between 0.5 and 5 eV, but rises to 54 μm² per μm³ by 5 eV. The sphere's plasmon needs ε₁ near −3.5 and a small ε₂.", "From 1.22 eV to 1.97 eV, ε₁ is negative for one polarisation and positive for another, and that is the widest of several such stretches. But to count as hyperbolic it has to be larger in size than ε₂ in both, and no such range is 0.05 eV wide. Within that stretch it comes nearest at 1.80 eV, where ε is −3.4 + 21i across c and 10 + 24i along c."]}, "run_times": {"this_property": ["r²SCAN single point with independent-particle optics (8 atoms, 576 k-points, 101 bands, k·p interpolation between the k-points): 83 s on 4 vCPUs (AMD EPYC)."]}}